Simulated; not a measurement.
{"formula": "Ag2NiTi2Se6", "space_group": "P-31m", "property": "refractive index and optical absorption", "method": {"name": "r²SCAN by independent particles, moved to HSE06's gap, without excitons, local fields, phonons or spin–orbit coupling", "program": "dft", "known_error": "We have no test on magnets, and in our tests on 54 other crystals with direct gaps over 1.2 eV, it missed the refractive index measured below the gap by 3% on average."}, "notes": ["HSE06 can open a false gap in a magnetic chalcogenide, pnictide or intermetallic compound of V, Cr, Fe, Co or Ni that is really a metal, or make a real gap far too wide: in one of our tests three times the measured one.", "The onsets share the error of HSE06's gap. In our tests on 44 magnetic insulators of 3d metals, HSE06 missed the measured gap, mostly an edge of absorption, by 0.7 eV on average, and was usually too wide.", "The remaining notes are on the crystal's structure and ground state.", "r²SCAN's large moments can open a gap in a chalcogenide or pnictide of Fe, Co or Ni that is really a metal, as FeSe is, though a real gap may also be over twice as wide.", "r²SCAN can choose the wrong magnetic order, or give one to a crystal that really has none."], "caution": "Some of these results are doubtful; see the notes after them.", "values": {"refractive_index_at_long_wavelengths": 4.13, "electronic_permittivity": 17.1, "refractive_index_at_589_nm": 3.54, "refractive_index_at_589_nm_by_polarisation": {"across c": 3.52, "along c": 3.57}, "birefringence_at_long_wavelengths": 0.739, "birefringence_at_589_nm": 0.046, "abbe_number": null, "onset_of_direct_absorption_at_1_per_μm_eV": 1.07, "onset_above_band_gap_eV": 0.35, "onset_of_direct_absorption_at_10_per_μm_eV": 1.15, "direct_absorption_at_589_nm_per_μm": 51, "efficiency_of_an_ideal_solar_cell_0.5_μm_thick_by_direct_absorption_percent": 17.7}, "structure": {"cell": {"a": 6.362, "c": 6.576}, "sites": [["Ag", "2c", "1/3", "2/3", 0], ["Ni", "1b", 0, 0, 0.5], ["Ti", "2d", "1/3", "2/3", 0.5], ["Se", "6k", 0.3259, 0, 0.2807]], "relaxed_in": "r²SCAN", "starting_structure": "a calculated one from the Alexandria database"}, "ground_state": {"method": "r²SCAN", "program": "dft", "energy_above_hull_meV_per_atom": 52, "magnetic_order": "antiferromagnetic"}, "notes_on_the_results": {"notes": ["Every transition is moved up by 0.54 eV, which makes the least direct gap 1.07 eV, as in HSE06. The band gap in HSE06 is 0.71 eV, and without phonons nothing is absorbed between the two.", "The transition across r²SCAN's least direct gap is weak: its Kane energy 2|p|²/m is 0.80 eV, as a mean over polarisations (1.2 across c and 0.00 along c). Several states lie at each end, and the Kane energy is summed over those at one end. The first transition at that point whose mean Kane energy is 1 eV or more lies 0.08 eV higher. But absorption is strong just above that gap, so the transition across the least direct gap doesn't describe the edge.", "Some polarisation reaches 1 per μm at 1.07 eV, and at 1.29 eV all of them do, a spread of 0.23 eV. By axis, it is first reached at 1.07 eV across c and 1.29 eV along c.", "Up to 8 eV, the mean ε₂, smoothed by 0.1 eV, has peaks of 20 at 1.4 eV, 17 at 2.0 eV and 12 at 3.8 eV.", "Light of 589 nm lies above the direct gap, so the index there is the real part of a complex one, which we haven't tested and which can change fast with the wavelength. The mean index doesn't rise from 656 nm to 486, where it is 4.20 and 2.58, so it has no Abbe number.", "Sunlight (AM1.5G) offers 59.9 mA/cm² above the band gap of 0.71 eV, of which a film 500 nm thick on a mirror, with no reflection at its front, absorbs 44.8 by direct transitions. With only the radiative loss of a perfect absorber with that gap, a film's efficiency would be 17.7%. With so indirect a gap a real film also absorbs with a phonon's help, as silicon does, and could be far more efficient. That is as uncertain as the absorption near the edge.", "The shift exceeds the gap that it corrects, so the strength of the absorption near the edge is uncertain. Where that absorption is strong, the index is uncertain too, even at long wavelengths. In a magnet one shift for all transitions is crude, and those within an ion's own shell, which colour many such crystals, are missing."]}, "run_times": {"this_property": ["HSE06 single point with band energies (22 atoms, 32 k-points, bands at 3 k-points, spin-polarised): 2.5 min on 32 vCPUs (Intel Xeon).", "PBEsol+U single point (22 atoms, 12 k-points, spin-polarised): 21 s on 4 vCPUs (Intel Xeon).", "HSE06 single point (22 atoms, 32 k-points, spin-polarised): 2.7 min on 16 vCPUs (Intel Xeon).", "r²SCAN single point with independent-particle optics (22 atoms, 96 k-points, 294 bands, k·p interpolation between the k-points, spin-polarised): 2.3 min on 16 vCPUs (Intel Xeon).", "r²SCAN single point with independent-particle optics (22 atoms, 96 k-points, 1 k-point for the optics, 62 empty bands, spin-polarised): 43 s on 16 vCPUs (Intel Xeon).", "Together these used 2.9 vCPU-hours."]}}